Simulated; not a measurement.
{"material": "amorphous In₁₄As₅Se₇₂Te₉", "nominal_atomic_percent": {"As": 5.0, "In": 14.0, "Se": 72.0, "Te": 9.0}, "how_its_cells_were_made": "A learned potential (a NEP) cooled 6 melts of about 100 atoms (starting temperature 1200 K) at 0.7 to 2.1 K/ps, under 0.3 GPa, and another, PET-MAD, annealed them. VASP, in r²SCAN+rVV10 without spin, then relaxed each glass's atoms and volume at 0 K. The melts were cooled under a load, which was chosen to bring six trial glasses near their measured densities. So fast a quench leaves more disorder than a real glass has, and the composition may really crystallise or unmix.", "cell": "Number 4 of 6. One cell's values scatter about the glass's.", "atoms_in_the_cell": {"As": 5, "In": 15, "Se": 74, "Te": 9}, "structure": {"method": "A learned potential's quench, last relaxed in r²SCAN+rVV10 by our DFT code.", "cubic_cell_side_angstrom": 14.528, "positions_angstrom": {"As": [[4.8, 5.54, 4.05], [3.03, 14.04, 5.1], [0.1, 4.64, 4.82], [9.85, 1.27, 11.15], [12.24, 2.63, 3.02]], "In": [[5.6, 3.25, 7.05], [1.13, 10.53, 5.41], [4.3, 2.87, 1.84], [0.59, 3.55, 1.16], [2.19, 4.84, 8.57], [8.14, 3.57, 14.17], [0.72, 11.47, 9.21], [13.84, 7.9, 7.21], [12.16, 11.35, 7.04], [1.01, 13.26, 12.32], [1.96, 0.19, 1.09], [10.06, 8.09, 7.03], [12.82, 14.14, 9.74], [12.55, 0.9, 14.35], [5.5, 4.34, 10.45]], "Se": [[8.79, 2.0, 1.66], [9.95, 7.43, 3.31], [3.51, 13.73, 13.54], [10.57, 12.93, 5.58], [5.22, 5.27, 1.67], [1.16, 5.97, 1.85], [6.4, 2.0, 11.05], [2.93, 10.08, 2.26], [2.81, 2.72, 3.99], [4.64, 8.57, 5.9], [5.68, 8.87, 14.52], [1.57, 9.49, 7.78], [8.48, 10.02, 6.3], [8.3, 12.57, 3.67], [14.07, 2.27, 12.62], [14.06, 7.11, 0.58], [13.64, 3.45, 6.75], [2.77, 12.83, 10.09], [12.68, 5.97, 4.17], [10.89, 14.27, 12.73], [3.61, 11.38, 13.88], [1.19, 12.8, 4.18], [9.45, 13.82, 7.48], [10.12, 9.77, 3.01], [11.58, 1.92, 9.61], [8.46, 11.35, 11.22], [7.36, 9.51, 1.51], [13.22, 4.65, 9.72], [7.07, 14.12, 4.96], [11.87, 9.22, 8.63], [13.21, 9.72, 5.14], [5.89, 6.05, 12.37], [14.39, 13.46, 0.18], [1.93, 2.42, 7.58], [14.52, 6.62, 12.84], [11.85, 6.21, 6.36], [9.82, 3.47, 12.1], [3.76, 8.15, 1.13], [7.91, 8.15, 9.77], [0.51, 0.97, 10.9], [8.15, 6.29, 7.22], [6.11, 7.58, 4.4], [10.84, 6.97, 11.7], [8.1, 6.61, 2.1], [5.73, 0.7, 2.11], [4.06, 1.46, 8.06], [2.8, 4.06, 11.17], [7.24, 9.32, 11.69], [12.56, 3.6, 0.65], [11.84, 9.01, 12.3], [4.58, 11.35, 10.14], [1.49, 9.42, 11.3], [0.22, 6.5, 9.55], [4.76, 5.51, 8.16], [6.24, 3.67, 4.58], [10.61, 10.27, 13.83], [13.49, 11.9, 11.13], [1.47, 10.54, 13.48], [1.29, 6.25, 6.11], [6.15, 2.09, 13.39], [0.8, 1.72, 3.15], [7.36, 12.96, 12.49], [11.94, 0.41, 2.38], [4.05, 12.05, 5.94], [10.55, 12.68, 9.2], [9.93, 3.64, 2.89], [3.92, 13.81, 2.73], [14.04, 13.18, 7.52], [2.54, 8.69, 4.14], [8.06, 2.57, 8.07], [2.61, 2.48, 14.4], [8.98, 6.04, 14.51], [11.75, 10.23, 1.38], [8.6, 13.17, 14.5]], "Te": [[6.79, 12.07, 1.5], [9.45, 2.98, 5.54], [12.55, 4.95, 12.25], [6.57, 9.39, 7.88], [3.91, 8.8, 11.13], [3.32, 6.11, 12.62], [6.23, 12.9, 7.03], [11.91, 1.74, 5.91], [8.59, 4.79, 9.24]]}}, "density": {"method": "The volume that VASP's r²SCAN+rVV10 gave after the learned potential's quench.", "known_error": "It was about 4% under the measured density in 32 chalcogenide glasses and films.", "g_per_cm3": 4.92}, "thermal_conductivity": {"method": "Calculated by the harmonic theory of Allen and Feldman, in r²SCAN+rVV10 without spin, by our plane-wave PAW DFT code. That relaxed the cell's atoms again at its volume, to 0.003 eV/Å, and found its force constants by perturbation theory, at 300 eV and Γ. They were interpolated to 4×4×4 wavevectors, with the long-ranged forces of the Born charges. A mode's diffusivity sums its couplings to the others by the heat flux, and we gave that sum's delta function a Gaussian's standard deviation of 0.33 meV, which is four spacings of the lower half of the modes. The modes have Bose–Einstein statistics, and the structure is frozen at every temperature. Anharmonicity, the long free paths of sound waves, any electrons' heat and a film's interfaces are left out.", "known_error": "It usually reads low, and it failed its check on changes. For about 35 chalcogenide glasses and films at room temperature, it gave a median of about 0.75 of the measured value, and 0.6 to 1.15 for eight in ten. Most bulk selenides read about 0.7, as did Ge₂Sb₂Te₅, the best-measured film, while one laboratory's films and two Te-rich glasses mostly read high. It followed the changes among bulk Ge–Ga–Se glasses, but among like tellurides it did worse than assuming none. Other temperatures are unchecked, and many such glasses soften or crystallise below 600 K.", "at_300_k_w_per_m_k": 0.15, "along_x_y_and_z_at_300_k_w_per_m_k": [0.158, 0.135, 0.156], "by_temperature_w_per_m_k": {"100 K": 0.137, "150 K": 0.145, "200 K": 0.148, "250 K": 0.149, "300 K": 0.15, "400 K": 0.151, "500 K": 0.151, "600 K": 0.151}}, "dielectric_response": {"method": "Perturbation theory in r²SCAN+rVV10 by our DFT code, on one shifted k-point, with the ions' part from the harmonic modes at Γ. One soft mode can dominate that part in a cell.", "known_error": "These weren't checked against measurements, and defect levels in a quenched cell's gap can inflate them. In 99 chalcogenide cells the electronic constant was a median 6% above that of a method in VASP, and the static one 9%. In this cell, the program warned that the k-points may be too few for this response.", "electronic_dielectric_constant": 9.64, "static_dielectric_constant": 17.2, "mean_born_charges_e": {"As": 2.04, "In": 3.06, "Se": -0.93, "Te": 1.41}}, "notes_on_the_results": {"remarks": ["1 of the 6 melts showed Bragg peaks at first, and ended amorphous only when cooled again, faster."]}, "run_times": ["r²SCAN+rVV10 relaxation, perturbation theory with a field and Allen–Feldman sums in our DFT code (103 atoms): 1,359 s on 16 vCPUs (AMD EPYC)."]}